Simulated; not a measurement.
{"reaction": "[Ir(CO)4]2 → 2 Ir(CO)4", "what": "Splitting the dimer of tetracarbonyliridium, in the gas", "ligands": {"CO": "carbonyl"}, "about": "Each species is calculated as one uncharged molecule in vacuum, in its lowest form found, whatever its form in a real solid, liquid or vapour. Molecules are chosen to fill series, and some have never been made.", "series": ["Splitting the dimer of M(CO)4, in the gas"], "method": {"program": "The DFT code, in Gaussian basis sets, with all electrons and scalar relativity (X2C).", "structures": "Shapes, conformers and spins were searched with the learned potential OrbMol-v2. The lowest few of each spin were then relaxed in PBE0-D3(BJ), which also gave the harmonic vibrations. That used x2c-TZVPPall on C and H, and the energies' basis on other atoms.", "energies": "Single points on those structures, each with a search for lower electronic states, in x2c-TZVPPall (quadruple zeta from K on) with added diffuse functions, and with no counterpoise correction. Open shells are unrestricted, and so is a singlet where that lowers it. Each species has the spin that is lowest in ωB97M-V, which is the main method. ωB97M(2) is a double hybrid. Its second-order term can fail badly for a partly filled d shell, above all in the first row.", "CCSD(T)": "On restricted Hartree–Fock orbitals, in x2c-TZVPPall, plus MP2's change on going to x2c-QZVPPall with added diffuse functions. Hf to Hg instead have cc-pwCVTZ-PP and cc-pwCVQZ-PP, with core potentials. The valence is correlated, with any shells just under it, and the rest is frozen. It isn't extrapolated to a complete basis.", "thermal_terms": "An ideal gas at 1 bar, of rigid rotors with PBE0-D3(BJ)'s unscaled harmonic vibrations. The entropy of modes under about 100 cm⁻¹ is damped by Grimme's formula. Only one conformer counts, so entropies and free energies of floppy molecules are rough. All the methods share these terms, and the spin–orbit shift.", "charges_and_bond_orders": "Intrinsic charges and spin populations come from the DFT code's own form of intrinsic atomic orbitals, and bond orders are Wiberg–Mayer indices in similar orbitals.", "spin_orbit_coupling": "Its shift is that of self-consistent two-component PBE0, in a triple-zeta basis with spin–orbit core potentials on heavy atoms. A light degenerate radical has its first-order lowering instead, and a free F, Cl or Br atom has its hydride's shift plus that lowering (an atom's from the DFT code's built-in PBE atom)."}, "check_against_measurements": "This reaction counts as unchecked, as the check had too few cases like it. On 20 measured enthalpies of splitting dimers (halides of Li, Na, K, Al, Ga, In, Sn and Fe, and Al2Me6), ωB97M-V is off by a mean of 5 kJ/mol (3.1%), and passes the marks that were set beforehand.", "check_of_the_search": "Of 139 random reactions that were searched again, with 2.5 times the effort and other random starts, 0 of 263 species and 2 of 32 saddles came out over 4 kJ/mol lower. The largest fall in a barrier was 41 kJ/mol (13%). The reaction enthalpies moved by a mean of 0.1 kJ/mol (0.04%). That leaves out 1 whose repeat hadn't ended.", "products_less_reactants": {"enthalpy_at_298_K_kJ_per_mol": {"ωB97M-V": 188.3, "PBE0-D3(BJ)": 180.0, "r²SCAN-D4": 171.0, "ωB97M(2)": 221.5, "CCSD(T)": 198.0}, "agreement": "The 5 values agree on its sign. They span 50 kJ/mol, or 27% of ωB97M-V's.", "its_parts_kJ_per_mol": {"ωB97M-V electronic energy": 193.9, "spin–orbit shift": 1.0, "PBE0-D3(BJ) zero-point energy": -4.7, "heating to 298 K": -1.9}, "PBE0-D3(BJ)_entropy_at_298_K_J_per_mol_K": 195, "ωB97M-V_Gibbs_energy_at_1_bar_kJ_per_mol": {"298 K": 130, "500 K": 88, "700 K": 45}, "D3(BJ)_dispersion's_part_of_PBE0's_value_kJ_per_mol": 32.4}, "ceilings_on_the_rate": {"method": "A rough ceiling, as no path was searched: the equilibrium constant, times the rate at which the two products would rejoin if every collision of hard spheres 5 Å across did so, and at most kT/h. A barrier to rejoining, a change of spin or the need to line up makes the real rate lower, perhaps by powers of ten. It's the forward rate alone, in the high-pressure limit, so a small molecule at a reactor's pressure can be far slower, and a surface far faster. The rates aren't checked against measurements, and an error of 10 kJ/mol changes one 8-fold at 300 °C. The methods share their entropies, whose error can be tenfold too, and isn't in the spread.", "200 °C": {"log10_of_the_rate_per_s": {"ωB97M-V": -1.1, "PBE0-D3(BJ)": -0.2, "r²SCAN-D4": 0.8, "ωB97M(2)": -4.8, "CCSD(T)": -2.2}, "spread_across_methods_in_powers_of_ten": 5.6, "in_ωB97M-V": {"set_by": "the products' parting", "ΔH_kJ_per_mol": 186, "log10_of_the_prefactor_of_exp(−ΔH/RT)_per_s": 19.4}}, "300 °C": {"log10_of_the_rate_per_s": {"ωB97M-V": 2.6, "PBE0-D3(BJ)": 3.3, "r²SCAN-D4": 4.2, "ωB97M(2)": -0.4, "CCSD(T)": 1.7}, "spread_across_methods_in_powers_of_ten": 4.6, "in_ωB97M-V": {"set_by": "the products' parting", "ΔH_kJ_per_mol": 184, "log10_of_the_prefactor_of_exp(−ΔH/RT)_per_s": 19.4}}, "400 °C": {"log10_of_the_rate_per_s": {"ωB97M-V": 5.2, "PBE0-D3(BJ)": 5.8, "r²SCAN-D4": 6.5, "ωB97M(2)": 2.6, "CCSD(T)": 4.4}, "spread_across_methods_in_powers_of_ten": 3.9, "in_ωB97M-V": {"set_by": "the products' parting", "ΔH_kJ_per_mol": 183, "log10_of_the_prefactor_of_exp(−ΔH/RT)_per_s": 19.3}}}, "species": [{"species": "[Ir(CO)4]2", "name": "tetracarbonyliridium dimer", "formula": "C8Ir2O8", "spin": "singlet", "spins_tried": ["singlet", "triplet"], "starts_relaxed": {"by the learned potential": 54, "by DFT, until clearly higher": 8}, "in_PBE0-D3(BJ)": {"bonds_to_the_centre": [{"ligand": "CO", "count": 8, "distances_Å": {"Ir–C": 1.912}, "bond_order": 0.79, "relaxed_force_constant_N_per_m": 299, "ligand's_intrinsic_charge_e": -0.18}], "angles_degrees": {"C–Ir–C": [94, 127, 161]}, "distance_between_the_centres_Å": 2.86, "bond_order_between_the_centres": 0.15, "centre's_charge_e": {"intrinsic": 0.65, "Bader": 0.54}, "dipole_moment_D": 0.0, "highest_filled_level_eV": -6.61, "orbital_gap_eV": 4.43, "zero_point_energy_kJ_per_mol": 178.2, "entropy_at_298_K_J_per_mol_K": 625, "strongest_harmonic_infrared_bands_[cm⁻¹,km/mol]": [[493, 197], [539, 149], [581, 372], [2131, 5401], [2158, 620]], "atoms_Å": "Ir 0.000 0.000 0.000; C 0.117 -0.665 -1.789; O 0.137 -1.079 -2.850; C 0.927 -1.491 0.771; O 1.453 -2.394 1.218; C -0.405 1.795 -0.539; O -0.673 2.849 -0.872; C -1.503 -0.141 1.174; O -2.424 -0.252 1.834; Ir 2.307 1.343 1.025; C 2.396 3.232 0.743; O 2.497 4.357 0.602; C 1.151 1.478 2.549; O 0.489 1.573 3.468; C 2.941 0.904 -0.731; O 3.345 0.658 -1.765; C 3.603 0.260 1.922; O 4.403 -0.341 2.465"}}, {"species": "Ir(CO)4", "name": "tetracarbonyliridium", "formula": "C4IrO4", "spin": "doublet", "⟨S²⟩_in_ωB97M-V": 0.76, "starts_relaxed": {"by the learned potential": 16, "by DFT, until clearly higher": 1}, "in_PBE0-D3(BJ)": {"bonds_to_the_centre": [{"ligand": "CO", "count": 4, "distances_Å": {"Ir–C": 1.915}, "bond_order": 0.83, "relaxed_force_constant_N_per_m": 304, "ligand's_intrinsic_charge_e": -0.15}], "angles_degrees": {"C–Ir–C": [93, 94, 152]}, "centre's_charge_e": {"intrinsic": 0.58, "Bader": 0.58}, "centre's_intrinsic_spin_population": 0.04, "dipole_moment_D": 0.01, "highest_filled_level_eV": -5.67, "orbital_gap_eV": 2.0, "zero_point_energy_kJ_per_mol": 86.8, "entropy_at_298_K_J_per_mol_K": 410, "strongest_harmonic_infrared_bands_[cm⁻¹,km/mol]": [[437, 53], [495, 14], [556, 124], [2102, 3470], [2112, 261]], "atoms_Å": "Ir 0.000 0.000 0.000; C 0.187 1.856 -0.434; O 0.294 2.959 -0.696; C -1.488 0.300 1.166; O -2.371 0.473 1.864; C 1.852 -0.381 -0.302; O 2.953 -0.611 -0.475; C -0.552 -1.783 -0.423; O -0.882 -2.843 -0.677"}}], "notes_on_the_results": {"remarks": ["The dimer is held by a bond between its centres, with no bridge."]}, "run_times": ["search over shapes, conformers and spins, with the learned potential OrbMol-v2, 2 runs (9 to 18 atoms): 33 to 444 s each on 4 vCPUs (AMD EPYC).", "PBE0-D3(BJ) relaxations and vibrations, in the DFT code (18 atoms): 415 s on one H200.", "single points in four functionals, with PBE0's charges and bond orders, in the DFT code (18 atoms): 227 s on 16 vCPUs (AMD EPYC).", "PBE0-D3(BJ) relaxations and vibrations, in the DFT code (9 atoms): 451 s on 8 vCPUs (AMD EPYC).", "single points in four functionals, with PBE0's charges and bond orders, in the DFT code (9 atoms): 74 s on 8 vCPUs (AMD EPYC).", "PBE0 single points without and with spin–orbit coupling, in the DFT code (18 atoms): 24 s on 16 vCPUs (AMD EPYC).", "CCSD(T) in a triple-zeta basis, and MP2 in a quadruple-zeta one, in the DFT code (18 atoms): 117 s on one H100.", "PBE0 single points without and with spin–orbit coupling, in the DFT code (9 atoms): 44 s on 4 vCPUs (AMD EPYC).", "CCSD(T) in a triple-zeta basis, and MP2 in a quadruple-zeta one, in the DFT code, in which at least one calculation stopped for want of memory (9 atoms): 193 s on 16 vCPUs (AMD EPYC).", "CCSD(T) in a triple-zeta basis, and MP2 in a quadruple-zeta one, in the DFT code (9 atoms): 580 s on 32 vCPUs (AMD EPYC)."]}